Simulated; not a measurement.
{"fragment": "HCO", "formula": "CHO", "covered_by": "(EtCp)*, 3 in the cell, or 1.7 a nm²", "abbreviations": {"EtCp": "ethylcyclopentadienyl, C7H9"}, "face": "Rh(211)", "about": "Part of a network of reactions for the thermal atomic layer deposition of Rh on itself. The slab was cut from the crystal at rev-vdW-DF2's lattice (a = 3.811 Å), and is 8.4 Å thick, with its lowest 50% of atoms held. It has (111) terraces three atoms wide, between (100) steps. In rev-vdW-DF2's tests of this slab with Cl, CO and an adatom, a finer k-mesh than the energies' moved an energy of adsorption by up to 0.02 eV (1.3%), a wider cell (where the site was the same) by 0.006 eV (0.4%), and more held layers by 0.03 eV (1.7%), where the percentages are of those energies' mean size. The clean slab has no moment in rev-vdW-DF2, but r²SCAN+rVV10 has a magnetic state that is 2 meV an atom lower, which isn't used.", "method": "Plane-wave PAW DFT in our DFT code. rev-vdW-DF2 made the structures and vibrations, from starts that learned potentials proposed, and r²SCAN+rVV10, optB88-vdW and RPBE are single points on those structures. optB88-vdW is close kin to rev-vdW-DF2, so their agreement shows little. RPBE has no dispersion, so it binds large fragments too weakly, to the slab and to each other. A star marks what is adsorbed. Energies are electronic, with no zero-point energy unless they say so. PET-MAD ran with D3 dispersion. The slab is Rh120, with its lowest 60 atoms held, in a cell of 1.78 nm² by 25 Å, with a dipole correction. Its k-mesh is 2×2 shifted for structures and 2×2 shifted for energies, which are extrapolated from a Gaussian smearing of 0.2 eV. Each energy had a search for lower electronic states. rev-vdW-DF2's also tested for a magnet, and the other methods have spin only where it found one. In a bond or a structure the slab's atoms are marked (s) and the layer's (l), and z is from the slab's highest atom under the layer alone. Atoms count as bonded within 1.22 times the sum of their covalent radii plus 0.1 Å, and hollows of different stacking aren't told apart. Wavenumbers are with the slab held still, so by the reduced mass the stretch of a bond to one of its atoms is too low, by up to about half where that atom is much the lighter. The layer is held still too, so the stretch of a heavy atom's bond to one of its light atoms can be several times too low. The layer's copies are spectators, and whatever the equation names is added to them. Every structure has that same count, which stay whole on the slab but are arranged anew, and its energy is taken against the layer alone, as its own search arranged it, which needn't be the lowest way. What is added can squeeze the spectators into the rest of a small cell, which can cost more than on a wide face at this coverage. Only a metal atom that is added, bare or in a complex, may bond to spectators, and not if one of its ligands is their like. Any other bond to one counts as another species, and so as another step. Whether such a layer would form, or last at a process's temperature, isn't tested here.", "the_layer_alone_in_rev-vdW-DF2": {"copies_by_their_bonds": {"C to 1 Rh (×5)": 3}}, "known_errors": ["Against 9 binding energies of H, O and small molecules on Ru, Rh and Ir, derived from measurements, the mean absolute error was 0.33 eV (29% of the mean size) in rev-vdW-DF2, 0.49 (43%) in r²SCAN+rVV10, 0.33 (29%) in optB88-vdW and 0.29 (25%) in RPBE. In rev-vdW-DF2, all of them were too strong. RPBE's error is mostly that of NH₃ and two alkanes, which it binds too weakly or not at all. In rev-vdW-DF2, 7 differences between them of over 0.2 eV (0.61 on average) were 25% off, and 100% had the right sign. So rev-vdW-DF2 missed our pass mark (0.2 eV and 25%, with differences under 50% off and 85% right in sign). Trends between faces are barely tested. No measured case had a halogen, a precursor or a large ligand, or was on Mo or a compound.", "That check is of clean faces. Among spectators only two values were checked, water's binding among O on Ru and CO's barrier to burning among O on Rh (with 0.44 of a layer, against the measured 0.5), and the mean absolute error was 0.18 eV (20% of the mean size) in rev-vdW-DF2, 0.33 (37%) in r²SCAN+rVV10, 0.18 (21%) in optB88-vdW and 0.27 (30%) in RPBE. These are too few for a pass.", "A lower arrangement may exist. A fragment that is no step's reactant has seldom had such a start.", "Of 161 random states and tops on covered faces, a search twice as long from another seed found one lower by over 0.1 eV for 29 (18%), by 1.12 eV at most, and only a higher one for 25. It found one for 1 of the 2 that had none.", "In 14 random cases with no spin in the narrower cells, VASP's r²SCAN+rVV10 gave the saddles' heights over their two ends within 0.008 eV of this program's on average (1.0% of their mean size), and 0.04 eV at worst."], "search": "The learned potential PET-MAD relaxed 66 starts, and then 32 changes to the lowest. Some were set aside, as it broke up (9 starts); it bonded to a spectator (5 starts); a spectator broke up (1 start). Another learned potential relaxed the lowest again. DFT relaxed 4 of the proposed structures.", "reaction": "CH4(g) + H2O(g) → HCO* + 2.5 H2(g)", "its_energy_eV": {"covered": {"rev-vdW-DF2": 0.98, "r²SCAN+rVV10": 1.08, "optB88-vdW": 0.91, "RPBE": 1.53, "range": "0.62 eV, 55% of their mean size (0.17 eV without RPBE)", "signs": "agree"}, "clean": {"rev-vdW-DF2": 1.01, "r²SCAN+rVV10": 0.96, "optB88-vdW": 1.05, "RPBE": 1.9}}, "rise_from_the_clean_face_eV": {"rev-vdW-DF2": -0.02, "r²SCAN+rVV10": 0.12, "optB88-vdW": -0.15, "RPBE": -0.37, "range": "0.49 eV, 297% of their mean size (0.27 eV without RPBE)", "signs": "differ"}, "in_rev-vdW-DF2": {"bonded": "C to 1 Rh; O to 1 Rh", "bonded_on_the_clean_face": "C to 3 Rh; O to 2 Rh", "bonds_to_the_slab_Å": {"C1–Rh(s)": [1.91], "O3–Rh(s)": [2.13]}, "own_bonds_Å": {"C1–H2": 1.12, "C1–O3": 1.26}, "bader_charge_e": -0.33, "bader_charges_e": {"C1": 0.67, "H2": 0.05, "O3": -1.05}, "work_function_eV": {"the_layer_alone": 3.95, "with_it": 3.95}, "wavenumbers_cm-1": "61 188 209 337 537 710 1178 1397 2804", "to_the_nearest_spectators_Å": ["O3–H(l) 3.16", "C1–H(l) 3.87", "O3–H(l) 4.69"], "structure_Å": "C1 0.00 0.00 1.78; H2 0.25 -0.63 2.66; O3 -0.24 1.22 1.99; Rh(s) -0.02 -0.77 0.03; Rh(s) -0.54 1.85 -0.03; H(l) -2.55 3.38 2.05; H(l) 3.66 -1.27 1.81; H(l) 2.03 5.30 1.59"}, "notes": ["Some of the clean face's values are from a cell of another width."], "run_times": ["a search for a fragment's layers with the learned potential PET-MAD (280 atoms): 9,642 s on 16 vCPUs (AMD EPYC).", "anneals by molecular dynamics, and relaxations with a learned potential, and not DFT (168 atoms): 119 s on one shared H100.", "relaxations with a learned potential, and not DFT, 2 runs (168 to 171 atoms): 2 s each on one shared H100.", "rev-vdW-DF2 relaxation of a slab in our DFT code, 8 runs (168 to 171 atoms): 325 to 865 s each on 16 vCPUs (AMD EPYC).", "rev-vdW-DF2 single point on a slab in our DFT code, with a search for lower electronic states, 5 runs (168 to 171 atoms): 90 to 859 s each on 16 vCPUs (AMD EPYC).", "a search for a fragment's poses with the learned potential PET-MAD (123 atoms): 238 s on 16 vCPUs (AMD EPYC).", "a search for a fragment's poses among spectators with the learned potential PET-MAD (171 atoms): 817 s on 16 vCPUs (Intel Xeon).", "r²SCAN+rVV10 single point on a slab in our DFT code, with a search for lower electronic states, 2 runs (168 to 171 atoms): 306 to 410 s each on 16 vCPUs (AMD EPYC, Intel Xeon).", "optB88-vdW single point on a slab in our DFT code, with a search for lower electronic states, 2 runs (168 to 171 atoms): 85 to 128 s each on 16 vCPUs (AMD EPYC, Intel Xeon).", "RPBE single point on a slab in our DFT code, with a search for lower electronic states, 2 runs (168 to 171 atoms): 163 to 232 s each on 16 vCPUs (Intel Xeon).", "rev-vdW-DF2 force constants of an adsorbate by finite differences in our DFT code (171 atoms): 875 s on 16 vCPUs (AMD EPYC)."]}